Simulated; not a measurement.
{"formula": "Ba2YInSe5", "space_group": "Cmc2_1", "property": "an insulator's quasiparticle gap, as photoemission measures it", "method": {"name": "G₀W₀, starting from the crystal as relaxed in r²SCAN+rVV10", "program": "dft", "settings": {"start": "r²SCAN"}, "as_run": ["G₀W₀ from r²SCAN, by the DFT code, on the structure that r²SCAN+rVV10 relaxed in the DFT code, with the screening's full dependence on frequency and without spin–orbit coupling or phonons."], "by_quantity": ["band gap, least direct gap: G₀W₀ from r²SCAN"], "in_general": "One step of many-body perturbation theory corrects a starting functional's band edges for screened exchange and correlation. Excitons, phonons and spin–orbit coupling, which usually lower absorption edges, are left out. Started from r²SCAN it averaged 0.1 eV above 24 simple solids' measured gaps, and started from HSE06 0.3, scattering by 0.2. From r²SCAN, shallow filled d levels left gaps too narrow, by 1.4 eV in CuCl and 0.5 in ZnO, probably partly because our basis is incomplete. The DFT code calculates the quasiparticle levels. Our own scripts extrapolate them in plane waves and k-points, interpolate the corrections onto the crystal's denser bands, and for heavy atoms may estimate spin–orbit coupling from its effect in r²SCAN."}, "notes": ["G₀W₀ from r²SCAN, by the DFT code, on the structure that r²SCAN+rVV10 relaxed in the DFT code, with the screening's full dependence on frequency and without spin–orbit coupling or phonons."], "structure": {"cell": {"a": 4.27, "b": 18.811, "c": 13.322}, "sites": [["Ba", "4a", 0, 0.1172, 0], ["Ba", "4a", 0, 0.1325, 0.3679], ["Y", "4a", 0, 0.2107, 0.6639], ["In", "4a", 0, 0.4482, 0.2449], ["Se", "4a", 0, 0.05, 0.6314], ["Se", "4a", 0, 0.291, 0.0238], ["Se", "4a", 0, 0.3129, 0.3127], ["Se", "4a", 0, 0.3568, 0.6813], ["Se", "4a", 0, 0.4948, 0.9163]], "relaxed_in": "r²SCAN+rVV10", "starting_structure": "a measured one from the Crystallography Open Database"}, "values": {"band_gap_by_G₀W₀_from_r²SCAN_in_eV": 2.52, "least_direct_gap_by_G₀W₀_from_r²SCAN_in_eV": 2.52, "excess_of_the_least_direct_gap_over_the_band_gap_by_G₀W₀_from_r²SCAN_in_eV": 0}, "notes_on_the_results": {"notes": ["Band gap by G₀W₀: 2.52 eV, direct, at Γ.", "In r²SCAN without rVV10, G₀W₀'s two edge states lie 1.60 eV apart. With bare exact exchange in place of r²SCAN's exchange and correlation they would lie 7.6 eV apart, so screening takes back 5.1 eV. The quasiparticles' weights Z are 0.77 at the top and 0.80 at the bottom.", "Convergence: 10 k-points, with the screening and the empty bands cut off at 100 eV, give an unconverged 2.39 eV. Extrapolating the mesh, from 5 and 10 points, changes that by +0.05 eV. Extrapolating the basis, by runs with harder PAW files and cutoffs of up to 260 eV on a coarser mesh, and by a remainder that is fitted to higher cutoffs in small cells, changes it by +0.09 eV. The numerical error is about ±0.07 eV, mostly from the basis.", "Spin–orbit coupling narrows r²SCAN's gap by 0.10 eV, and with its effect on each edge G₀W₀ would give about 2.42 eV."], "on_the_method": {"caveats": ["The numerical error is about ±0.07 eV, mostly from the basis."], "uncertainty_of_the_calculation": {"band gap": "0.07 eV"}}}, "run_times": {"this_calculation": ["G₀W₀@r²SCAN quasiparticle energies with their ground state, 3 runs (18 atoms): from 87 s (3 k-points, 1,339 bands, 100 eV screening cutoff) to 2.6 min (5 k-points, 1,339 bands, 100 eV screening cutoff) on 4 vCPUs (AMD EPYC), summing to 6.5 min.", "G₀W₀@r²SCAN quasiparticle energies with their ground state, 2 runs (18 atoms): 2.5 min (3 k-points, 2,707 bands, 165 eV screening cutoff) and 2.5 min (10 k-points, 1,339 bands, 100 eV screening cutoff) on 16 vCPUs.", "G₀W₀@r²SCAN quasiparticle energies with their ground state (18 atoms, 3 k-points, 5,225 bands, 260 eV screening cutoff): 4.3 min on 60 vCPUs (AMD EPYC).", "r²SCAN+rVV10 single point with band energies (18 atoms, 20 k-points, bands at 3 k-points): 22 s on 4 vCPUs (AMD EPYC).", "r²SCAN single point, 2 runs (18 atoms): 20 s (20 k-points) and 53 s (80 k-points) on 4 vCPUs (AMD EPYC).", "r²SCAN single point with band energies (18 atoms, 20 k-points, bands at 48 k-points): 21 s on 16 vCPUs (AMD EPYC).", "r²SCAN single point with band energies (18 atoms, 20 k-points, bands at 4 k-points): 43 s on 4 vCPUs (AMD EPYC).", "r²SCAN+SOC single point with band energies (18 atoms, 20 k-points, with a search for the band edges over many further k-points): 62 s on 16 vCPUs (AMD EPYC).", "Together these used 6.6 vCPU-hours."]}}